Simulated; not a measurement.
{"formula": "Ti3CrRh2", "space_group": "P4/mmm", "property": "magnetic ground state among collinear orders", "method": {"name": "r²SCAN", "program": "dft", "known_error": "On metals of V to Ni other than oxides and halides in our tests, it told rightly whether a magnet has a net moment or is an antiferromagnet in 82 of 96, made strong magnets' net moments 14% too large on average, and gave moments to 13 of 22 that have no magnetic order. Its competing phases and elements may have used any of our builds. Put on one zero, their energies agreed within 0.13 meV per atom in nine of ten, but about one magnetic run in fifty ended in another state."}, "notes": ["The moments are spins alone, and a site's is that within a sphere whose radius is about 0.4 of its atom's shortest bond.", "A label such as Ti1 counts that element's sites, in the structure's order.", "Moments that are too large can reverse the polarisation's sign, as they do in iron.", "r²SCAN puts the magnetic metals Cr, Fe and Co too low in energy beside many of their compounds, so one that has been made can seem unstable, most of all where that element is among its competing phases.", "In our tests r²SCAN made most magnetic metals' net moments too large, a few by over half. A weak moment can be several times too large, and even a large one may not be real."], "caution": "Some of these results are doubtful; see the notes after them.", "values": {"magnetic_order": "ferromagnetic", "kind_of_order_is_decided_in_this_method": false, "net_moment_μB_per_formula_unit": 0.48, "magnetisation_T": 0.065, "site_moments_μB": {"Ti1": -0.04, "Ti2": -0.32, "Cr": 1.29}, "spin_polarisation_at_fermi_level_percent": -27, "list_of_orders": [{"order": "parallel spins", "energy_meV_per_magnetic_atom": 0}, {"order": "spins opposed in none of the Cr–Cr pairs at 3.07 Å, none at 4.34 Å and all at 9.20 Å", "energy_meV_per_magnetic_atom": 4.4}, {"order": "spins opposed in 1/4 of the Cr–Cr pairs at 3.07 Å, half at 4.34 Å and none at 9.20 Å (0.9 μB on Cr)", "energy_meV_per_magnetic_atom": 54}, {"order": "spins opposed in half of the Cr–Cr pairs at 3.07 Å, all at 4.34 Å and none at 9.20 Å (0.6 μB on Cr)", "energy_meV_per_magnetic_atom": 66}]}, "structure": {"cell": {"a": 3.068, "c": 9.204}, "sites": [["Ti", "1a", 0, 0, 0], ["Ti", "2g", 0, 0, 0.3417], ["Cr", "1d", 0.5, 0.5, 0.5], ["Rh", "2h", 0.5, 0.5, 0.1634]], "relaxed_in": "r²SCAN", "starting_structure": "a guess, made by putting other elements into a known structure and scaling its cell"}, "ground_state": {"method": "r²SCAN", "program": "dft", "energy_above_hull_meV_per_atom": 26}, "notes_on_the_results": {"notes": ["By their coarse meshes of k-points, the list's energies can be several meV off.", "The polarisation is averaged over about 0.1 eV, and is negative since it favours the minority spin.", "Another structure of this formula, one built by analogy with a form of Ti₃CrCo₂, in space group Cmmm, lies 16 meV per atom below the crystal.", "The magnetic order is undecided, since the lowest states are too close to rank with confidence. One of them has opposed spins and no net moment, and the values are for another. The opposed moments on Ti are too small to count in the order's name, and over 0.5 μB they would make it ferrimagnetic.", "This is the lowest state found from 14 collinear starts. The list's distances and energies, per Cr, are from rougher runs with fewer k-points, on the structure relaxed from parallel spins. With the full k-points, and relaxed only where that promised a gain, the best other state lies 2.1 meV per Cr higher. The list leaves out further states, from +70 up."]}}